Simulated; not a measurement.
{"formula": "YGa", "space_group": "Cmcm", "property": "plasma frequency and Fermi velocity", "method": {"name": "r²SCAN", "program": "The DFT code and BoltzTraP2 26.3.1", "known_error": "In our tests on 28 metals, its plasma frequencies missed the measured ones by 13% in the median and were mostly too high, most of all in the magnets Fe and FeSn, at 1.7 and 2.6 times the measured."}, "notes": ["BoltzTraP2 interpolated the bands from 347 irreducible k-points. The sums over the Fermi surface are at 300 K, without spin–orbit coupling. The plasma frequency is Drude's, unscreened. All electrons are taken to have one mean free path λ, which isn't calculated. Correlations that make electrons heavier are left out.", "These are the figures of the magnetic order that is given, and can change much with that order."], "caution": "The crystal's structure or ground state is in some doubt; see the notes after the results.", "values": {"plasma_frequency_eV": 3.26, "rms_fermi_velocity_1e5_m_per_s": 4.29, "resistivity_times_mean_free_path_1e-16_ohm_m2": 20.9, "lowest_plasma_frequency_eV": 2.62, "highest_plasma_frequency_eV": 3.82, "resistivity_times_mean_free_path_along_best_axis_1e-16_ohm_m2": 15.1, "resistivity_times_mean_free_path_along_worst_axis_1e-16_ohm_m2": 31.3, "spin_polarisation_of_current_percent": 38}, "structure": {"cell": {"a": 4.32, "b": 10.872, "c": 4.07}, "sites": [["Y", "4c", 0, 0.1394, 0.25], ["Ga", "4c", 0, 0.4261, 0.25]], "relaxed_in": "r²SCAN", "starting_structure": "a measured one from the Crystallography Open Database"}, "ground_state": {"method": "r²SCAN", "program": "dft", "energy_above_hull_meV_per_atom": 0, "magnetic_order": "ferromagnetic"}, "notes_on_the_results": {"notes": ["The plasma frequency is 3.82 eV along c, 3.21 along a and 2.62 along b, with a root mean square of 3.26.", "The resistivity times λ is 15.1 × 10⁻¹⁶ Ω m² along c, 22.1 along a and 31.3 along b, with a harmonic mean of 20.9.", "The mean plasma frequency is 2.70 eV for the majority spin and 1.81 eV for the minority spin, which add in squares. In these sums the two spins have 0.37 and 0.15 states per eV and atom, with root-mean-square velocities of 4.22 and 4.45 × 10⁵ m/s. With one relaxation time, the current's spin polarisation is 38%, in favour of the majority spin.", "The remaining notes are on the crystal's structure and ground state.", "DFT often gives a metal weak moments that the real one lacks, so this one's may not be real."]}, "run_times": {"this_property": ["r²SCAN single point with band energies, 3 runs (4 atoms, 2,160 k-points, spin-polarised): from 16 s (bands at 156 k-points) to 33 s (bands at 347 k-points) on 16 vCPUs, summing to 80 s.", "BoltzTraP2, band interpolation and Boltzmann transport, 2 runs (4 atoms, 10 bands): 6 s (347 irreducible k-points) and 9 s (156 irreducible k-points) on 4 vCPUs (Intel Xeon).", "Together these used 22 vCPU-minutes."]}}